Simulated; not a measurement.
{"material": "P4/mmm CoPt(101) on P4₂/mnm IrO₂(101)", "family": "joints between two conductors", "design": {"substrate": "IrO2", "film": "CoPt", "fit": 1}, "method": "One abrupt interface between two stoichiometric slabs in vacuum, at 0 K, with the film strained to the substrate. Indices are on the axes of each space group's standard setting. Each crystal was relaxed beforehand in r²SCAN+rVV10 in VASP. The learned potential PET-MAD ranked its faces and endings, and with D3 chose the arrangement, and but for magnetic metals and some other magnets set the film's thinning and inner displacements and each slab's far face, which DFT holds as they are. r²SCAN+rVV10 in our DFT code (PAW, 480 eV, dipole correction) relaxed up to 6 Å on each side of the interface, and the same atoms of each slab alone, for up to three pairs of endings. The values are those of the pair with the highest work of separation less the cost of its two cuts, which is the potential's less what the bare slabs gain in DFT.", "check_against_measurements": {"summary": "The works were compared with published values for 30 pairs. The 6 pairs of solid elements, whose values rest on estimated surface energies, were 0.27 J/m² off (root mean square), but the 24 of a metal on a carbide, nitride or boride, mostly measured as liquid drops and then raised by 28% (the median by which the solid metals' calculated surface energies exceed their liquids' measured surface tensions), were 1.3 J/m² too high on average, and their differences hardly beat predicting none (1.15 against 1.26 J/m²). The work functions of 41 faces, nearly all of elements, were 0.31 eV off, and 0.11 eV too low on average. Works between other compounds, and the distance, are unchecked. About a fifth of the library was added after this comparison: most of its magnets, ordered alloys and semimetals, every crystal of over 24 atoms, and those with Pr, Nd or a noble gas.", "properties": {"work of separation": {"bar": "missed, with an error in a change of 1.18 J/m², against a bar of 0.45 and 1.44 for predicting no change", "least_change_taken_as_resolved": "1.45 J/m²"}, "contact potential": {"bar": "missed, with an error in a change of 0.41 eV, against a bar of 0.30 and 0.82 for predicting no change", "least_change_taken_as_resolved": "0.45 eV"}}}, "warnings": ["Nothing tests how far the two crystals would react in time, or whether this interface could be grown. Other faces, endings or oxygen contents can give very different values."], "substrate": {"formula": "IrO2", "space_group": "P4_2/mnm", "lattice_lengths_A": [4.47, 4.47, 3.159], "face": "(101)", "cells_in_the_ending": 1, "outer_planes_before_relaxing": "O₂, Ir₂ at 0.8 Å, O₂ at 1.6 Å, O₂ at 2.6 Å", "on_the_relaxed_bare_face": "each element's outermost atom lies at a depth of 0.0 Å for O and 0.8 Å for Ir", "bare_work_function_eV": 5.38}, "film": {"formula": "CoPt", "space_group": "P4/mmm", "lattice_lengths_A": [2.672, 2.672, 3.711], "face": "(101)", "cells_in_the_ending": 1, "outer_planes_before_relaxing": "CoPt, CoPt at 2.2 Å", "on_the_relaxed_bare_face": "each element's outermost atom lies at a depth of 0.0 Å for Pt and 0.1 Å for Co", "note": "The lattice lengths are the unstrained crystal's, and the bare levels the strained film's.", "bare_work_function_eV": 5.13}, "fit": "2 cells of CoPt(101) on 1 of IrO₂(101), with [10-1] along [010], in 24.5 Å² and 54 atoms; the film is strained by +2.4% and −2.2% in the plane and −0.1% along its normal", "values": {"work_of_separation_J_per_m2": 3.1, "shortest_distance_across_A": 1.84, "contact_potential_eV": -0.26}, "standard_errors": {}, "definitions": {"work_of_separation_J_per_m2": "The energy to part the interface into two relaxed slabs, with the film still strained.", "shortest_distance_across_A": "The shortest distance between an atom of the substrate and one of the film.", "contact_potential_eV": "The film's work function less the substrate's, on the bare faces that join."}, "search": ["the learned potential PET-MAD, with D3's dispersion, relaxed 32 placings, and has a work of separation of 3.49 J/m² for this one", "IrO₂ ends, before relaxing and in one cell of its face, in O₂, Ir₂ at 0.8 Å, O₂ at 1.6 Å, O₂ at 2.6 Å", "CoPt ends, before relaxing and in one cell of its face, in CoPt, CoPt at 2.2 Å", "CoPt's (101) is (111) on the fcc-like axes that are often used for it", "the potential has no spin, and was given Ni in place of Co", "in the search, ferromagnetic CoPt kept its bulk's structure throughout"], "other_endings": [], "bonding": "shortest distance across 1.84 Å (Co–O, the film's atom first); contacts within 1.17 times their covalent radii and 0.7 Å of both atoms' shortest: Co–O 8.2 per nm² at 1.84–1.85 Å, Pt–Ir 8.2 per nm² at 2.66–2.69 Å", "structure": {"cell_A": [[4.47, 0.0, 0.0], [0.0, 5.474, 0.0], [0.0, 0.0, 38.4]], "symbols": "O O Ir Ir O O O O Ir Ir O O O O Ir Ir O O O O Ir Ir O O O O Ir Ir O O Co Pt Co Pt Co Pt Co Pt Co Pt Co Pt Co Pt Co Pt Co Pt Co Pt Co Pt Co Pt", "substrate_atoms": 30, "positions_from_the_learned_potential_A": [[1.37, 0.69, 6.97], [0.86, 3.43, 6.97], [0.11, 1.89, 7.77], [2.12, 4.62, 7.77], [3.1, 2.98, 8.53], [3.6, 0.24, 8.53], [1.41, 4.37, 9.57], [0.83, 1.63, 9.57], [4.45, 0.0, 10.33], [2.25, 2.74, 10.33], [3.08, 1.12, 11.13], [3.62, 3.85, 11.13], [1.38, 2.52, 12.12], [0.85, 5.26, 12.12], [0.0, 3.65, 12.92], [2.24, 0.91, 12.92], [3.08, 4.76, 13.72], [3.62, 2.03, 13.72], [1.38, 0.7, 14.71], [0.86, 3.44, 14.71], [0.0, 1.83, 15.51], [2.23, 4.56, 15.51], [3.09, 2.95, 16.26], [3.62, 0.22, 16.27], [1.37, 4.34, 17.32], [0.86, 1.61, 17.32], [0.01, 0.02, 18.13], [2.21, 2.75, 18.13], [3.12, 1.18, 18.84], [3.56, 3.93, 18.84], [0.22, 1.32, 31.43], [2.46, 2.69, 31.43], [1.75, 1.32, 29.27], [3.98, 2.69, 29.27], [3.27, 1.32, 27.1], [1.04, 2.69, 27.1], [0.33, 1.32, 24.94], [2.56, 2.69, 24.94], [1.86, 1.32, 22.77], [4.09, 2.69, 22.77], [3.38, 1.32, 20.6], [1.15, 2.69, 20.6], [0.22, 4.05, 31.43], [2.46, 5.42, 31.43], [1.75, 4.05, 29.27], [3.98, 5.42, 29.27], [3.27, 4.05, 27.1], [1.04, 5.42, 27.1], [0.33, 4.05, 24.94], [2.56, 5.42, 24.94], [1.86, 4.05, 22.77], [4.09, 5.42, 22.77], [3.38, 4.05, 20.6], [1.15, 5.42, 20.6]], "relaxed_positions_A": [[1.37, 0.69, 6.97], [0.86, 3.43, 6.97], [0.11, 1.89, 7.77], [2.12, 4.62, 7.77], [3.1, 2.98, 8.53], [3.6, 0.24, 8.53], [1.41, 4.37, 9.57], [0.83, 1.63, 9.57], [4.45, 0.0, 10.33], [2.25, 2.74, 10.33], [3.08, 1.12, 11.13], [3.62, 3.85, 11.13], [1.38, 2.52, 12.12], [0.85, 5.26, 12.12], [0.0, 3.65, 12.92], [2.24, 0.91, 12.92], [3.09, 4.77, 13.71], [3.62, 2.03, 13.71], [1.39, 0.7, 14.71], [0.85, 3.44, 14.7], [0.01, 1.82, 15.5], [2.24, 4.56, 15.5], [3.08, 2.94, 16.25], [3.63, 0.21, 16.26], [1.38, 4.34, 17.3], [0.87, 1.6, 17.3], [0.02, 0.01, 18.11], [2.24, 2.75, 18.11], [3.15, 1.19, 18.86], [3.57, 3.93, 18.86], [0.15, 1.33, 31.45], [2.38, 2.69, 31.45], [1.67, 1.33, 29.28], [3.91, 2.69, 29.28], [3.2, 1.33, 27.11], [0.96, 2.69, 27.11], [0.29, 1.32, 24.96], [2.52, 2.69, 24.94], [1.85, 1.33, 22.72], [4.1, 2.68, 22.8], [3.36, 1.32, 20.69], [1.17, 2.7, 20.54], [0.15, 4.06, 31.45], [2.38, 5.43, 31.45], [1.67, 4.06, 29.28], [3.91, 5.43, 29.28], [3.2, 4.06, 27.11], [0.96, 5.43, 27.11], [0.29, 4.06, 24.95], [2.52, 5.44, 24.93], [1.86, 4.03, 22.74], [4.1, 5.43, 22.79], [3.38, 4.08, 20.69], [1.15, 5.42, 20.55]], "largest_force_eV_per_A": 0.046}, "run_times": ["structure search with the learned potential PET-MAD and D3 (54 atoms): 138 s on 16 vCPUs (AMD EPYC).", "r²SCAN+rVV10 relaxation of a slab in our DFT code, 3 runs (24 to 54 atoms): 28 to 1,366 s each on 16 vCPUs (AMD EPYC, Intel Xeon).", "r²SCAN+rVV10 single point of a slab in our DFT code, 3 runs (24 to 54 atoms): 19 to 729 s each on 16 vCPUs (AMD EPYC, Intel Xeon)."]}